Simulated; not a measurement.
{"film": "amorphous In–Ga–Zn oxide (In:Ga:Zn = 1:1:2)", "defect": "an added H₂ molecule", "series": "H₂ molecules in amorphous In–Ga–Zn oxide (In:Ga:Zn = 1:1:2), from site to site", "method": "Plane-wave PAW DFT in our DFT code, at the one k-point (¼, ¼, ¼) and at the film's own fixed lattice. r²SCAN found the structures, with the middle of a smooth cutoff at 330 eV in the searches and then at 540 eV. HSE06, DD-PBE0 and HISS are single points at those structures, at 510 eV. DD-PBE0 has 1/ε∞ = 0.28 of exact exchange, by the film's calculated ε∞, and HISS is a double range-separated hybrid. An even number of electrons was relaxed without spin, and then tested for a lower magnetic state in r²SCAN, but in the hybrids only at saddles with a narrow gap. \"HSE06, relaxed\" is no single point, but has each structure converged again in HSE06. At each charge DFT relaxed starting structures about the site, and for a full shell that stayed there a learned potential proposed more. The lowest form at the site was taken, which needn't be the lowest in the cell. Where hops were searched, it then settled, step by step, into any lower minimum that it reaches with its electrons kept, either over less than 0.2 eV or, if that minimum is no hop away, by a way no higher than its lowest hop. Values are for the settled form unless they say otherwise. Only intact H₂ was searched, and a split pair may lie lower. Its turning is treated as a harmonic vibration, which is crude in a wide void. A formation energy has the Fermi level at the conduction edge, counts O from ½O₂ and H from ½H₂ at rest, and has Kumagai and Oba's correction for a charge's images. A level (q/q′) is the Fermi level at which those charges tie. Levels are counted from the same method's conduction edge in the perfect cell, with its atoms at rest, so a negative one is in the gap and a positive one in the band. That edge is at Γ, from a 2×2×2 mesh. Electrons that spread over more than a quarter of the atoms are the band's, and give no value. Atoms' shares and charges, lengths and harmonic wavenumbers are r²SCAN's. A free energy adds the ideal gas and three modes for each atom that comes or goes, and no other change in the film's vibrations or edges. To see whether the glass itself had relaxed, each full shell's form was undone, with any missing O put back in the best of up to 25 holes. A form one hop away wasn't, and may include such a gain. It's the end of one of the lowest few hops, and others may end lower. In, Ga and Zn count as bonded to O within 2.65, 2.35 and 2.5 Å, and to H within 2.45, 2.2 and 2.25. A bond to O is broken or made if it passes that by 0.15 Å on both sides. Coordinates are in Å from the O, the vacant site, the H or the middle of two H.", "film's_making": "The film is modelled by 8 cubic, periodic and stoichiometric cells of 162 atoms, with no surface and no hydrogen of their own. A learned potential cooled each from a melt, at 30 K/ps from 1,900 to 700 K, at no pressure. Most compositions were cooled more slowly, but those like this one then tend to crystallise. r²SCAN relaxed the cells to zero pressure, though a cube keeps a shear stress of about 1 GPa, and aged them: it put a vacancy (neutral, and +2) or a proton at each O, or a hydride beside each metal atom, relaxed, undid that and relaxed again, and kept any form that was over 0.04 eV lower with no O–O or metal–metal bond. A wider search can still find lower ones. A sputtered or ALD film isn't made so, and its structure may differ.", "known_errors": "At 34 sites r²SCAN's search was repeated with twice the effort and another seed. Of their 60 forms, 49 kept their energy within 0.05 eV. Seven came out lower, by up to 0.4 eV (about 30% of r²SCAN's gap), and four higher, by up to 0.75. Forms in five compositions were relaxed again in cells eight times as large, in r²SCAN at the lower cutoff and with no new search. Some bare vacancies then gave their electrons to the band, and fell by 0.4 to 1.5 eV (30% of r²SCAN's gap or more), so the small cell can hold forms that a film wouldn't. They were all three neutral ones whose filled level lay within 0.3 eV of the conduction edge, three of 13 from there to 0.7, and seven of nine at +1 within 0.6, but none of 13 deeper forms. With electrons kept at the defect, 39 levels moved by 0.05 eV (root mean square; 4% of that gap), and 81 formation energies by 0.06, but 20 others, in which more than five atoms move over 0.5 Å, by 0.18 (15%). At the same structures, 16 r²SCAN levels differed in VASP by 0.04 eV, and 40 formation energies by 0.07 (root mean squares; 3 and 5% of the gap). From each method's conduction edge, 29 levels lay on average 0.57 eV higher in r²SCAN than in the RPA with G₀W₀'s edge, and 0.40 higher in HSE06 (19 and 14% of G₀W₀'s gap). DD-PBE0's and HISS's differed from the RPA's by 2 and 5% of it (root mean squares), though their gaps are 17% wider.", "lab_check": "We found no measured energy of H₂ in such a film, so that is unchecked. In crystalline ZnO, r²SCAN's harmonic H–H stretch was 1.4% under the one that measured lines imply.", "cell": {"atoms": "In18 Ga18 Zn36 O90", "side_Å": 12.83, "film's_density_g/cm³": 5.67}, "site": "cell 5, site 123, an O that was chosen beside its cell's widest void", "cell's_gap_eV": {"r²SCAN": 1.43, "HSE06": 2.56, "DD-PBE0": 3.55, "HISS": 3.47, "HSE06, relaxed": 2.6}, "charges": [{"charge": "0", "starting_structures": "33", "hydrogen_is": "H₂", "hydrogen": [{"nearest_O_Å": 2.592, "other_H_Å": 0.75, "Bader_charge_e": -0.02}, {"nearest_O_Å": 2.489, "other_H_Å": 0.75, "Bader_charge_e": 0.0}], "from_the_chosen_site_Å": 2.97, "film's_change": {"furthest_move": "O by 0.05 Å"}, "atoms_within_3.5_Å_xyz": "H 0.26 -0.19 0.19; H -0.26 0.19 -0.19; In 2.09 1.88 -0.34; O -1.40 1.30 -2.10; O 2.66 0.39 0.97; O 1.95 0.74 -2.14; O -1.68 -2.47 0.53; Ga -0.73 0.41 2.92; O -1.58 2.59 0.61; Zn 0.28 1.15 -3.01; O 0.25 1.94 2.65; O -2.49 0.22 2.17; O -0.18 -1.28 3.07; O 0.61 -3.20 -0.89; Ga -1.21 -2.96 -1.17; O 0.62 3.22 -1.07", "H's_wavenumbers_cm⁻¹": [4278, 514, 393, 310, 250, 209], "formation_energy_eV": {"r²SCAN": -0.05, "HSE06": 0.04, "DD-PBE0": 0.03, "HISS": 0.0, "HSE06, relaxed": 0.04}, "to_add_for_a_free_energy_eV": {"for its H, against 0.05 bar of H₂": {"100 °C": 0.55, "250 °C": 0.74, "400 °C": 0.93}}}], "note_on_the_runs": "A run of rough relaxations has up to four, with the time of all and the steps of the longest.", "run_times": ["rough r²SCAN relaxations of a search, in our DFT code, 11 runs (162 to 164 atoms): 51 to 436 s each on 8 vCPUs (AMD EPYC, Intel Xeon).", "relaxations with a learned potential, and not DFT (164 atoms): 10 s on one shared H100.", "r²SCAN relaxation and single point, in our DFT code, 2 runs (162 to 164 atoms): 199 to 205 s each on 8 vCPUs (AMD EPYC).", "single points in HSE06, DD-PBE0, HISS, with the search for lower states, in our DFT code, 2 runs (162 to 164 atoms): 36 to 43 s each on one H200.", "HSE06 relaxation and single point, in our DFT code, 2 runs (162 to 164 atoms): 22 to 33 s each on one H200.", "r²SCAN force constants by finite differences, in our DFT code (164 atoms): 450 s on 8 vCPUs (AMD EPYC).", "the molecule H₂ in each method, in our DFT code (2 atoms): 43 s on one H200.", "single points in r²SCAN, HSE06, DD-PBE0, HISS, with the search for lower states, in our DFT code (162 atoms): 134 s on one H200.", "single points in HSE06, with the search for lower states, in our DFT code (162 atoms): 33 s on one H200."]}